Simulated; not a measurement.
{"material": "Pm-3m ZrRu(110) on Im-3m K(110)", "family": "joints between two conductors", "design": {"substrate": "K", "film": "ZrRu", "fit": 1}, "method": "One abrupt interface between two stoichiometric slabs in vacuum, at 0 K, with the film strained to the substrate. Each crystal was relaxed beforehand in r²SCAN+rVV10 in VASP. The learned potential PET-MAD ranked its faces and endings, and with D3 chose the arrangement, and but for a ferromagnet set the film's thinning and inner displacements and each slab's far face, which DFT holds as they are. r²SCAN+rVV10 in our DFT code (PAW, 480 eV, dipole correction) relaxed up to 6 Å on each side of the interface, and the same atoms of each slab alone, for up to three pairs of endings. The values are those of the pair with the highest work of separation less what its two cuts cost in the potential.", "check_against_measurements": {"summary": "The works were compared with published values for 30 pairs. The 6 pairs of solid elements, whose values rest on estimated surface energies, were 0.27 J/m² off (root mean square), but the 24 of a metal on a carbide, nitride or boride, mostly measured as liquid drops and then raised by 28% (the median by which the solid metals' calculated surface energies exceed their liquids' measured surface tensions), were 1.3 J/m² too high on average, and their differences hardly beat predicting none (1.15 against 1.26 J/m²). The work functions of 41 faces, nearly all of elements, were 0.31 eV off, and 0.11 eV too low on average. Works between other compounds, and the distance, are unchecked. About a fifth of the library was added after this comparison: most of its magnets, ordered alloys and semimetals, every crystal of over 24 atoms, and those with Pr, Nd or a noble gas.", "properties": {"work of separation": {"bar": "missed, with an error in a change of 1.18 J/m², against a bar of 0.45 and 1.44 for predicting no change", "least_change_taken_as_resolved": "1.45 J/m²"}, "contact potential": {"bar": "missed, with an error in a change of 0.41 eV, against a bar of 0.30 and 0.82 for predicting no change", "least_change_taken_as_resolved": "0.45 eV"}}}, "warnings": ["Nothing tests whether the two crystals would react, or whether this interface could be grown. Other faces, endings or oxygen contents can give very different values."], "caution": "Some of these results are doubtful; see the notes after them.", "substrate": {"formula": "K", "space_group": "Im-3m", "lattice_lengths_A": [5.304, 5.304, 5.304], "face": "(110)", "cells_in_the_ending": 1, "outer_planes_before_relaxing": "K, K at 3.8 Å", "bare_work_function_eV": 2.43}, "film": {"formula": "ZrRu", "space_group": "Pm-3m", "lattice_lengths_A": [3.254, 3.254, 3.254], "face": "(110)", "cells_in_the_ending": 1, "outer_planes_before_relaxing": "ZrRu, ZrRu at 2.3 Å", "bare_work_function_eV": 4.3}, "fit": "4 cells of ZrRu(110) on 3 of K(110), with [1-10] along [1-1-1], in 59.7 Å² and 52 atoms; the film is strained by −0.2% and −0.2% in the plane and +0.2% along its normal", "values": {"work_of_separation_J_per_m2": 1.07, "shortest_distance_across_A": 3.2, "contact_potential_eV": 1.87}, "standard_errors": {}, "definitions": {"work_of_separation_J_per_m2": "The energy to part the interface into two relaxed slabs, with the film still strained.", "shortest_distance_across_A": "The shortest distance between an atom of the substrate and one of the film.", "contact_potential_eV": "The film's work function less the substrate's, on the bare faces that join."}, "search": ["the learned potential PET-MAD, with D3's dispersion, relaxed 32 placings, and has a work of separation of 1.02 J/m² for this one", "ZrRu ends, before relaxing and in one cell of its face, in ZrRu, ZrRu at 2.3 Å"], "other_endings": [], "bonding": "shortest distance across 3.20 Å (Ru–K, the film's atom first); contacts within 1.17 times their covalent radii and 0.7 Å of both atoms' shortest: Ru–K 8.4 per nm² at 3.20–3.78 Å, Zr–K 6.7 per nm² at 3.76–3.80 Å", "structure": {"cell_A": [[4.593, 0.0, 0.0], [0.0, 12.992, 0.0], [0.0, 0.0, 38.4]], "symbols": "K K K K K K K K K K K K Zr Ru Zr Ru Zr Ru Zr Ru Zr Ru Zr Ru Zr Ru Zr Ru Zr Ru Zr Ru Zr Ru Zr Ru Zr Ru Zr Ru Zr Ru Zr Ru Zr Ru Zr Ru Zr Ru Zr Ru", "substrate_atoms": 12, "positions_from_the_learned_potential_A": [[1.53, 2.16, 7.4], [0.0, -0.0, 11.15], [1.77, 2.32, 14.94], [4.42, 0.12, 18.7], [0.0, 6.49, 7.4], [3.06, 4.33, 11.15], [4.4, 6.6, 14.73], [4.39, 4.52, 18.79], [3.06, 10.83, 7.4], [1.53, 8.66, 11.15], [2.53, 10.86, 14.95], [4.44, 8.73, 18.79], [2.12, 11.53, 31.0], [4.41, 0.16, 30.75], [4.42, 11.53, 28.68], [2.12, 0.16, 28.65], [2.12, 11.53, 26.33], [4.42, 0.16, 26.33], [4.42, 11.53, 24.0], [2.12, 0.16, 24.02], [2.12, 11.52, 21.68], [4.42, 0.16, 21.88], [2.12, 1.79, 31.0], [4.41, 3.41, 30.75], [4.42, 1.79, 28.68], [2.12, 3.41, 28.65], [2.12, 1.79, 26.33], [4.42, 3.41, 26.33], [4.41, 1.78, 24.0], [2.12, 3.41, 24.01], [2.11, 1.78, 21.68], [4.42, 3.39, 21.87], [2.12, 5.04, 31.0], [4.41, 6.66, 30.75], [4.42, 5.04, 28.68], [2.12, 6.66, 28.65], [2.12, 5.03, 26.33], [4.42, 6.66, 26.33], [4.41, 5.03, 24.0], [2.12, 6.66, 24.01], [2.11, 5.03, 21.73], [4.42, 6.65, 21.86], [2.12, 8.28, 31.0], [4.41, 9.91, 30.75], [4.42, 8.28, 28.68], [2.12, 9.9, 28.65], [2.12, 8.28, 26.33], [4.42, 9.91, 26.33], [4.42, 8.28, 24.0], [2.12, 9.9, 24.01], [2.12, 8.27, 21.73], [4.42, 9.92, 21.87]], "relaxed_positions_A": [[1.53, 2.16, 7.4], [0.0, 0.0, 11.15], [1.77, 2.32, 14.91], [4.42, 0.12, 18.68], [0.0, 6.49, 7.4], [3.06, 4.33, 11.15], [4.42, 6.6, 14.72], [4.39, 4.5, 18.75], [3.06, 10.83, 7.4], [1.53, 8.66, 11.15], [2.53, 10.87, 14.91], [4.44, 8.75, 18.75], [2.12, 11.53, 30.99], [4.41, 0.16, 30.74], [4.42, 11.53, 28.67], [2.12, 0.16, 28.65], [2.12, 11.52, 26.33], [4.42, 0.16, 26.33], [4.42, 11.53, 24.01], [2.12, 0.16, 24.03], [2.12, 11.52, 21.67], [4.42, 0.16, 21.88], [2.12, 1.78, 30.99], [4.41, 3.4, 30.74], [4.42, 1.78, 28.67], [2.12, 3.4, 28.65], [2.12, 1.78, 26.33], [4.42, 3.4, 26.33], [4.42, 1.78, 24.01], [2.12, 3.4, 24.03], [2.12, 1.79, 21.67], [4.42, 3.4, 21.88], [2.12, 5.03, 30.99], [4.41, 6.65, 30.74], [4.42, 5.03, 28.67], [2.12, 6.65, 28.65], [2.12, 5.03, 26.33], [4.42, 6.65, 26.33], [4.42, 5.03, 24.01], [2.12, 6.65, 24.03], [2.12, 5.04, 21.71], [4.42, 6.65, 21.86], [2.12, 8.28, 30.99], [4.41, 9.9, 30.74], [4.42, 8.28, 28.67], [2.12, 9.9, 28.65], [2.12, 8.28, 26.33], [4.42, 9.9, 26.33], [4.42, 8.28, 24.02], [2.12, 9.9, 24.03], [2.12, 8.27, 21.71], [4.42, 9.91, 21.88]], "largest_force_eV_per_A": 0.048}, "notes_on_the_results": {"warnings": ["The interface has rearranged, moving an atom of K in K by 1.7 Å. The work includes that, and another search could end elsewhere."]}, "run_times": ["structure search with the learned potential PET-MAD and D3 (52 atoms): 83 s on 16 vCPUs (AMD EPYC).", "r²SCAN+rVV10 relaxation of a slab in our DFT code, 2 runs (40 to 52 atoms): 62 to 70 s each on 16 vCPUs (AMD EPYC).", "r²SCAN+rVV10 single point of a slab in our DFT code, 2 runs (40 to 52 atoms): 61 to 147 s each on 16 vCPUs (AMD EPYC, Intel Xeon).", "r²SCAN+rVV10 relaxation of a slab in our DFT code (12 atoms): 24 s on 16 vCPUs (AMD EPYC).", "r²SCAN+rVV10 single point of a slab in our DFT code (12 atoms): 40 s on 16 vCPUs (AMD EPYC)."]}